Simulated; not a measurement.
{"formula": "ScNi3Ge2", "space_group": "P6_3/mmc", "property": "optical response and colour of a metal", "method": {"name": "r²SCAN", "program": "dft", "known_error": "In our tests on 21 metals, its reflectance near 633 nm missed the measured one by 4 percentage points in the median, but by 19 to 28 in copper, TiN and AuAl₂, and in an earlier test by 38 in VN."}, "notes": ["The spectrum is that of independent particles, without local fields or spin–orbit coupling. The free electrons' damping isn't calculated, but taken as 0.1 eV. The transitions between bands are smeared by 0.1 eV, and their lifetimes, which would smooth peaks and dips, are left out.", "A reflectance is a flat surface's at normal incidence, and the colour is that of its mirror reflection in daylight. They and ε are means over polarisations. The film is free-standing and has that mean ε, and the sunlight is AM1.5G. The sphere is far smaller than the wavelength, and a value for a range is a mean over photon energy.", "The lowest plasmon is taken as the first energy at which ε₁ rises through zero with an ε₂ under 2, or under 5 if that zero is sharp. The strongest peak of energy loss can lie far higher. Over 8 eV ε₁ often grazes zero, so the plasmon can be many eV wide, and another zero could have counted. Its energy hasn't been tested against measurement."], "structure": {"cell": {"a": 3.962, "c": 12.212}, "sites": [["Sc", "2b", 0, 0, 0.25], ["Ni", "2a", 0, 0, 0], ["Ni", "4f", "1/3", "2/3", 0.0863], ["Ge", "4f", "1/3", "2/3", 0.6118]], "relaxed_in": "r²SCAN", "starting_structure": "a guess, made by putting other elements into a known structure and scaling its cell"}, "values": {"unscreened_plasma_energy_of_free_electrons_eV": 4.73, "least_unscreened_plasma_energy_over_polarisations_eV": 2.75, "polarisation_of_plasmon_and_onset": "across c", "lowest_plasmon_eV": 17.45, "interband_onset_eV": null, "reflectance_percent": {"450 nm": 47, "550 nm": 47, "633 nm": 53, "650 nm": 55}, "permittivity_at_633_nm": {"ε1": -3.7, "ε2": 14}, "interband_ε2": {"0.5 eV": 82, "0.75 eV": 43, "1 eV": 35, "1.25 eV": 23, "1.5 eV": 17, "2 eV": 13, "3 eV": 11, "5 eV": 8.1}, "plasmonic_quality_−ε1/ε2_at_633_nm": 0.27, "colour_CIELAB": {"L*": 75, "a*": 4, "b*": 2, "C*": 4}, "sunlight_absorbed_by_an_opaque_piece_percent": 39, "daylight_through_a_10_nm_film_percent": 34, "width_of_hyperbolic_range_eV": 0.0, "absorption_of_a_small_sphere_in_water_um2_per_um3": {"400 to 700 nm": 21, "700 to 1350 nm": 5.8}, "mean_interband_ε2_from_800_to_2500_nm": 35}, "ground_state": {"method": "r²SCAN", "program": "dft", "energy_above_hull_meV_per_atom": 40, "magnetic_order": "none"}, "notes_on_the_results": {"notes": ["The free electrons' plasma energy is 4.73 eV (5.5 across c and 2.7 along c). The plasmon is given for light polarised across c, where the crystal conducts best. That polarisation's ε₁ first rises through zero at 2.19 eV, but with an ε₂ of 9.7 that is too damped to count as a plasmon. The lowest zero that is sharp, or has little loss, is the plasmon at 17.45 eV.", "For light polarised across c, the ε₂ of the transitions between bands is already over 1 at 0.3 eV, the lowest energy that is looked at, so no onset is given. A clear window, in which it stays under 1 just above the plasmon, is looked for only where the plasmon lies under 5 eV.", "At 633 nm, depending on the polarisation, it reflects 50% across c and 59% along c, a contrast of 9 points.", "The absorption of a small sphere of it in water has no strong, clear peak between 0.5 and 5 eV, but rises to 51 μm² per μm³ by 5 eV. The sphere's plasmon needs ε₁ near −3.5 and a small ε₂.", "From 2.19 eV to 2.70 eV, ε₁ is negative for one polarisation and positive for another, and that is the widest of several such stretches. But to count as hyperbolic it has to be larger in size than ε₂ in both, and no such range is 0.05 eV wide. Within that stretch it comes nearest at 2.48 eV, where ε is 2.6 + 12i across c and −5.2 + 12i along c.", "The remaining notes are on the crystal's structure and ground state.", "Another structure of this formula, one from Alexandria in space group C2/m, lies 32 meV per atom below the crystal."]}, "run_times": {"this_property": ["r²SCAN single point with independent-particle optics (12 atoms, 484 k-points, 188 bands, k·p interpolation between the k-points): 3.5 min on 4 vCPUs (Intel Xeon)."]}}